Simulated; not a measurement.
{"formula": "K2FeP2S6", "space_group": "P2_1/c", "property": "electric field gradients and quadrupole couplings", "method": {"name": "r²SCAN", "program": "dft", "known_error": "In our tests on 74 crystals, none a known magnet or with a U, 83 quadrupole couplings lay typically 10% from the measured ones, but small ones can be far off, and in four salts with nearly degenerate d orbitals Fe's Mössbauer splittings were mostly 1.6 to 3 times too large."}, "notes": ["The gradients are for atoms at rest. Vzz is the tensor's principal value of largest size. A coupling is the size of eQVzz/h, for the isotope's tabulated quadrupole moment Q (Stone, IAEA, INDC(NDS)-0833, 2021). A site's number counts its element's sites in the structure's order.", "The gradients are those of the magnetic state, whose order, uneven filling of the orbitals or slight distortion can give a site a gradient or an asymmetry that the structure's symmetry forbids. Where it makes a site's atoms differ, the largest is given. An NQR line leaves out the hyperfine field of that order, which would split it.", "The remaining notes are on the crystal's structure and ground state.", "r²SCAN can choose the wrong magnetic order, or give one to a crystal that really has none."], "caution": "The crystal's structure or ground state is in some doubt; see the notes after the results.", "structure": {"cell": {"a": 6.042, "b": 12.295, "c": 8.55, "beta": 121.59}, "sites": [["K", "4e", 0.3224, 0.1885, 0.5377], ["Fe", "2a", 0, 0, 0], ["P", "4e", 0.346, 0.5325, 0.3654], ["S", "4e", 0.0696, 0.0841, 0.7566], ["S", "4e", 0.1984, 0.663, 0.4244], ["S", "4e", 0.4493, 0.0601, 0.2576]], "relaxed_in": "r²SCAN", "starting_structure": "a measured one from the Crystallography Open Database"}, "values": {"sites": {"K": {"Vzz_1e21_V_per_m2": -1.04, "asymmetry": 0.42, "Vzz_axis": "at 19° to its shortest bond (to S)", "isotope": "39K", "quadrupole_coupling_size_MHz": 1.51, "highest_NQR_line_MHz": 0.776}, "Fe": {"Vzz_1e21_V_per_m2": 15.2, "asymmetry": 0.66}, "P": {"Vzz_1e21_V_per_m2": -1.37, "asymmetry": 0.35}, "S1": {"Vzz_1e21_V_per_m2": 17.2, "asymmetry": 0.33, "isotope": "33S", "quadrupole_coupling_size_MHz": 28.8, "highest_NQR_line_MHz": 14.7}, "S2": {"Vzz_1e21_V_per_m2": 17.0, "asymmetry": 0.32, "isotope": "33S", "quadrupole_coupling_size_MHz": 28.5, "highest_NQR_line_MHz": 14.5}, "S3": {"Vzz_1e21_V_per_m2": 17.1, "asymmetry": 0.32, "isotope": "33S", "quadrupole_coupling_size_MHz": 28.7, "highest_NQR_line_MHz": 14.6}}}, "ground_state": {"method": "r²SCAN", "program": "dft", "energy_above_hull_meV_per_atom": 0, "magnetic_order": "antiferromagnetic"}, "notes_on_the_results": {"notes": ["The remaining notes are on the crystal's structure and ground state.", "Without a U, the gap in r²SCAN of a compound with moments on an open d shell can be several times too narrow."]}, "run_times": {"this_property": ["r²SCAN single point with electric field gradients (44 atoms, 45 k-points, spin-polarised): 52 s on 16 vCPUs (AMD EPYC)."]}}